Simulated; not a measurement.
{"formula": "RbTmO2", "space_group": "R-3m", "property": "point defect", "of": {"defect": "interstitial O"}, "method": {"name": "HSE06 supercell at one k-point, with the atoms held where r²SCAN left them after a search in PBEsol, and corrected for its size", "program": "VASP 6.6.1, with our DFT code for the band gap and the permittivities, and pydefect 0.10.1 for the correction"}, "notes": ["Charges from +2 to −2 were calculated, in a supercell of 48 atoms whose images lie 9.6 Å apart. There, at one mean-value k-point, away from Γ, VASP relaxed 18 defect structures with PBEsol, and then, with r²SCAN, the best at each charge that the defect held. A relaxation stops, often at its first step in the second functional, once it is predicted to gain under 4 meV more in the first or 8 meV in the second, and that gain is counted. One that runs out of steps may have up to 50 meV left. The size correction (after Kumagai and Oba) uses a static permittivity of 9.8 to 15.9 by axis.", "Each charge's spin was chosen at a k-point that splits degenerate levels, and in PBEsol unless another came close there, so a higher one may be the true one. Only its likeliest places were calculated, so a lower one may have been missed. Only the nearest neighbours are listed, so longer bonds may be left out.", "The remaining notes are on the crystal's structure and ground state.", "Tm is calculated as trivalent, with its 4f electrons held in the core, so their moment and levels are left out. Its PAW file is pslibrary's, regenerated with an added f projector that was set by agreement with VASP.", "Tm's empty 4f level may really lie below the conduction band, and narrow the gap.", "The gap in r²SCAN is usually too narrow, unless a real 4f level lies inside it."], "caution": "Some of these results are doubtful; see the notes after them.", "values": {"host_band_gap_eV": 5.16, "stable_charges": [1, 0, -2], "transition_levels": [{"charges": "+1/0", "above_valence_band_eV": 0.69, "below_conduction_band_eV": 4.47}, {"charges": "0/-2", "above_valence_band_eV": 3.34, "below_conduction_band_eV": 1.81}]}, "structure": {"cell": {"a": 3.413, "c": 19.455}, "sites": [["Rb", "3a", 0, 0, 0], ["Tm", "3b", 0, 0, 0.5], ["O", "6c", 0, 0, 0.2244]], "relaxed_in": "r²SCAN", "starting_structure": "a measured one from the Crystallography Open Database"}, "ground_state": {"method": "r²SCAN", "program": "our DFT code", "energy_above_hull_meV_per_atom": 0, "magnetic_order_without_4f_moments": "none"}, "notes_on_the_results": {"notes": ["VASP then ran HSE06 on five of the defect's structures and on the perfect cell, with the atoms held. Those are the states that were stable in r²SCAN or might become so, and the hybrid hasn't tested any other charge. The valence-band top is the perfect cell's highest level, moved by r²SCAN's step from its k-point to the true top, and the gap of 5.2 eV is HSE06's by our DFT code. The 4f electrons of Tm are held in the core, so any band edge, level or trapping that they would bring is left out.", "As the Fermi level rises through the gap, the defect's charge goes from +1 to 0, then −2. (+1/0) lies 0.69 eV above the valence-band top and 4.47 eV below the conduction-band bottom. (0/−2) lies 3.34 eV above the valence-band top and 1.81 eV below the conduction-band bottom. It takes more than one electron at once (negative U), and there the charge −1 lies 0.10 eV higher.", "Counting from the valence-band top, the study from r²SCAN's energies, in the same gap, has (+1/0) at 0.95 eV; (0/−1) at 3.23 eV; (−1/−2) at 3.25 eV.", "At a charge of −2, it has 1 Tm at 2.01 Å and 3 Rb at 2.39 Å. At a charge of 0, it has 1 O at 1.48 Å, and one O atom has moved 0.8 Å away from it. At a charge of +1, with one unpaired electron and 66% of the atoms' spin on two O, it has 1 O at 1.42 Å.", "At a charge of +1, HSE06 leaves a force of 2.5 eV/Å, net of any in the perfect cell, on an atom, so that state might gain up to some tenths of an eV by relaxing.", "HSE06 often makes so wide a gap too narrow, by a few tenths of an eV or, in the widest, by over 2 eV, so levels may lie further from one edge or both than is given, and one just inside the true gap may be missed.", "Another form of this crystal is 2 meV per atom lower, so this one may be unstable to a distortion that this supercell can't hold."], "on_the_method": {"known_error": "This sort of defect wasn't checked systematically, but donors' levels deeper than 0.1 eV were 0.3 eV from measured ones on average, and anion vacancies' 0.5 eV."}}, "run_times": {"this_property": ["Our DFT code, r²SCAN single point (4 atoms, 196 k-points): 5 s on 4 vCPUs (Intel Xeon).", "Our DFT code, HSE06 single point with band energies (4 atoms, 100 k-points, bands at 1 k-point): 30 s on 16 vCPUs (Intel Xeon).", "Our DFT code, r²SCAN single point with band energies (4 atoms, 432 k-points, bands at 4 k-points): 6 s on 4 vCPUs (Intel Xeon).", "Our DFT code, r²SCAN DFPT Γ-point phonons, permittivity and Born charges with their ground state (4 atoms, 196 k-points, 256-point k-mesh for the field's response in a reduced basis, 672-point k-mesh for the sum of the electric susceptibility): 2.7 min on 4 vCPUs (Intel Xeon).", "pydefect, finite-size charge corrections, 21 runs: 2 to 3 s each on 4 vCPUs, summing to 53 s.", "Its runs, timed or not, include those on the perfect crystal, and the semilocal search for the defect's structures."]}}